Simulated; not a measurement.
{"formula": "BaC2S2O6F6", "space_group": "C2/c", "property": "Seebeck coefficient against doping and temperature", "of": {"carriers": "holes"}, "method": {"name": "Boltzmann equation at a constant relaxation time, on r²SCAN's bands with spin–orbit coupling and without rVV10", "program": "The DFT code and BoltzTraP2 26.3.1", "known_error": "In our only tests with gaps over 1 eV in r²SCAN, on three oxides and TiCoSb, whose gaps reach 2.2 eV, it fell short of all 14 measured coefficients, typically by a third. Our checks add no k-points between the lines that a note describes, so a value can occasionally be off by several times what they show, above all where many bands cross near an edge, as in a supercell."}, "notes": ["Each mass is that of one parabolic band with as many holes and the same conductivity or Seebeck coefficient.", "While one sign of carrier conducts, the coefficient depends on how the relaxation time changes with energy, and not on its length. The second set of values has scattering in proportion to the density of states, which in doped crystals missed measurements by more, nearly always falling short, and sometimes had the wrong sign.", "Doping only moves the Fermi level in the static crystal's bands, which is crude at 10²¹ per cm³. Phonon drag and polarons are left out, and whether the crystal can be so doped or so heated isn't calculated.", "The remaining notes are on the crystal's structure and ground state.", "The gap in r²SCAN+rVV10 is typically 20 to 30% too narrow, by our tests."], "caution": "Some of these results are doubtful; see the notes after them.", "values": {"net_doping_per_cm3": [1e+18, 1e+19, 1e+20, 1e+21], "seebeck_coefficient_microvolt_per_K": {"300 K": [768, 569, 371, 171], "600 K": [808, 609, 410, 209], "900 K": [827, 629, 430, 229]}, "seebeck_coefficient_with_scattering_by_density_of_states_microvolt_per_K": {"300 K": [772, 574, 375, 171], "600 K": [806, 608, 409, 207], "900 K": [827, 628, 430, 229]}, "seebeck_coefficient_by_axis_microvolt_per_K": {"best conducting": {"300 K": [768, 569, 371, 170], "600 K": [804, 605, 406, 205], "900 K": [821, 622, 424, 222]}, "second": {"300 K": [766, 567, 371, 204], "600 K": [881, 683, 485, 289], "900 K": [897, 698, 499, 298]}, "third": {"300 K": [null, null, null, null], "600 K": [1189, 990, 792, 588], "900 K": [1116, 918, 718, 510]}}, "conductivity_over_relaxation_time_1e18_per_ohm_m_s": {"300 K": [0.0031, 0.031, 0.31, 3.0], "600 K": [0.0026, 0.026, 0.26, 2.5], "900 K": [0.0022, 0.022, 0.22, 2.1]}, "conductivity_over_relaxation_time_by_axis_1e18_per_ohm_m_s": {"best conducting": {"300 K": [0.0091, 0.091, 0.91, 8.9], "600 K": [0.0076, 0.076, 0.75, 7.2], "900 K": [0.0061, 0.061, 0.61, 5.8]}, "second": {"300 K": [0.00028, 0.0028, 0.028, 0.24], "600 K": [0.00035, 0.0035, 0.035, 0.36], "900 K": [0.0004, 0.004, 0.04, 0.42]}, "third": {"300 K": [null, null, null, null], "600 K": [8.8e-06, 8.8e-05, 0.00089, 0.011], "900 K": [3.6e-05, 0.00036, 0.0036, 0.041]}}, "fermi_level_below_the_valence_band_top_eV": {"300 K": [-0.18, -0.13, -0.06, 0.01], "600 K": [-0.4, -0.28, -0.16, -0.03], "900 K": [-0.63, -0.46, -0.28, -0.09]}, "conductivity_mass_in_electron_masses": {"300 K": [9.0, 9.0, 9.0, 9.3], "600 K": [11, 11, 11, 11], "900 K": [13, 13, 13, 14]}, "seebeck_mass_in_electron_masses": {"300 K": [8.4, 8.4, 8.3, 7.4], "600 K": [5.7, 5.7, 5.6, 5.2], "900 K": [4.4, 4.4, 4.4, 4.1]}, "highest_power_factor_over_relaxation_time_1e10_W_per_m_K2_s": {"300 K": 8.9, "600 K": 11, "900 K": 11}, "doping_at_that_power_factor_per_cm3": {"300 K": 9e+20, "600 K": 1e+21, "900 K": 1e+21}, "seebeck_coefficient_at_that_power_factor_microvolt_per_K": {"300 K": 178, "600 K": 209, "900 K": 229}, "gap_of_these_bands_eV": 7.34}, "structure": {"cell": {"a": 21.574, "b": 4.755, "c": 9.532, "beta": 108.65}, "sites": [["Ba", "4e", 0, 0.0568, 0.25], ["C", "8f", 0.1706, 0.3321, 0.5618], ["S", "8f", 0.0896, 0.4883, 0.5377], ["O", "8f", 0.05, 0.2455, 0.5509], ["O", "8f", 0.0695, 0.4091, 0.885], ["O", "8f", 0.0992, 0.3003, 0.1509], ["F", "8f", 0.1622, 0.1147, 0.4681], ["F", "8f", 0.1976, 0.2405, 0.6994], ["F", "8f", 0.2098, 0.4807, 0.0301]], "relaxed_in": "r²SCAN+rVV10", "starting_structure": "a measured one from the Crystallography Open Database"}, "ground_state": {"method": "r²SCAN+rVV10", "program": "dft", "energy_above_hull_meV_per_atom": 118, "magnetic_order": "none"}, "notes_on_the_results": {"notes": ["The holes are so heavy that they may hop rather than move in bands, which the calculation assumes.", "The bands have a gap of 7.34 eV, against a gap of 7.34 eV without spin–orbit coupling.", "Within 0.3 eV of their top, the valence bands have maxima at the zone-boundary point k = (1, 0, 0) (one valley), at the zone-boundary point k = (0.5, 0.5, 0) (one valley, 0.07 eV lower), at the zone-boundary point k = (0.5, 0.5, −0.5) (one valley, 0.11 eV lower) and at a point near k = (0.26, 0.5, 0.23) (2 valleys, 0.15 eV lower). Here k is in the reciprocal axes of the conventional cell. Valleys with a barrier of under 15 meV between them count as one. Where two bands cross, the interpolation can make the crossing look like a valley.", "The sums count the calculated bands' states within 1.2 eV of the band edges, with BoltzTraP2's limit on the Fermi function's argument (fd._FD_XMAX) set to 60. For the second set, our script finds the mean squared velocity at each energy in bins of 0.005 meV, on up to eight randomly shifted k-meshes.", "BoltzTraP2 interpolated the bands from 694 k-points that symmetry leaves distinct, and misses further points near the edges by about 1 meV. The crystal's lattice planes lie up to 10.2 Å apart, so each k-point near a band edge was put on a line of 16 across the zone, at right angles to those planes. As a check, the sums were repeated with lines of half as many, and with a Fourier series that is smoother from one line to the next, each time with other random shifts. That changes the given tables of Seebeck coefficients and conductivities by 3% or less, with a coefficient's size taken as at least 86 μV/K and at most 500. Any that it changes by over 5%, or doesn't give, is null, as is an axis's coefficient wherever its conductivity is. So is any mass or power factor that rests on one, or itself changes by over 10%, or whose best doping isn't settled.", "The values without an axis are for grains of all orientations side by side. In so low a symmetry the axes are the conductivity's principal ones, which are found anew at each doping and temperature. It can conduct under 5% as well along the second and along the third as it does at best, so the coefficient there is of little use.", "The highest power factor is sought among the dopings of 10¹⁷ to 10²¹ per cm³ that give the coefficient the carriers' own sign, and leave the Fermi level within 0.5 eV of the gap. At 600 and 900 K it is still rising at one of those limits.", "The remaining notes are on the crystal's structure and ground state.", "The crystal's relaxation moved far from the starting structure.", "Its volume ends 9% smaller than in the measured structure from which it began. The calculation leaves out thermal and zero-point expansion."]}, "run_times": {"this_property": ["r²SCAN single point (34 atoms, 24 k-points): 16 s on 4 vCPUs (AMD EPYC).", "r²SCAN single point (34 atoms, 96 k-points): 17 s on 16 vCPUs (AMD EPYC).", "r²SCAN single point with band energies, 3 runs (34 atoms, 24 k-points): from 13 s (bands at 30 k-points) to 26 s (bands at 74 k-points) on 16 vCPUs (AMD EPYC), summing to 55 s.", "r²SCAN+SOC single point with band energies, 3 runs (34 atoms, 24 k-points): from 35 s (bands at 33 k-points) to 2.0 min (bands at 125 k-points) on 16 vCPUs (AMD EPYC), summing to 3.2 min.", "r²SCAN+SOC single point with band energies, 3 runs (34 atoms, 24 k-points, bands at 177 k-points): 2.9 to 10 min each on 16 vCPUs (Intel Xeon), summing to 18 min.", "BoltzTraP2, band interpolation and Boltzmann transport, 3 runs (34 atoms, 22 bands): from 34 s (357 irreducible k-points) to 46 s (694 irreducible k-points) on 4 vCPUs (Intel Xeon), summing to 1.9 min.", "BoltzTraP2, band interpolation and search for valleys (34 atoms, 22 bands, 169 irreducible k-points): 3 s on 4 vCPUs (AMD EPYC).", "Together these used 6.2 vCPU-hours."]}}